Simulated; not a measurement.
{"formula": "Sc2Pd5Ge", "space_group": "Pbam", "property": "orbital make-up of the electronic states", "method": {"name": "r²SCAN, with Löwdin's projections of the states", "program": "our DFT code", "known_error": "In our tests on 61 crystals, our DFT code and VASP agreed within 0.05 eV on a centre and 1 point on a share nine times in ten, but another choice of orbitals often changes a share by 10 to 60% of itself, and typically moves a centre by 0.1 eV, or by 0.3 for an early metal's d and 0.7 for a metal's p."}, "notes": ["Our DFT code projects the states on free atoms' orbitals, made orthogonal by Löwdin's method, and our own script averages over energy, so counts and shares are approximate.", "A shell's centre is the mean energy of the middle 80% of its filled states, over all its element's atoms, and its marks are the means around their 10% and 90% points. Its count includes its share of the bonds, so a formally empty shell has one too.", "Energies are from the Fermi level, and states are counted down to −12 eV, or −17 for Sc 3d, Ge 4s and Ge 4p. A shell may have gaps between its marks, so its centre is a mean and needn't be a level. Weight in a distant band can pull a mark far out, and the centre too.", "Densities of states are of both spins, and are converged to about 5%, except beside narrow peaks and in dips. Those at the Fermi level are averaged over about 0.1 eV, so beside a steep edge they take in its tail.", "The rest of the states lies in shells that aren't named, such as most elements' outer s, or in no orbital, as between the atoms. Most metals' empty p shells aren't projected on, so their neighbours' counts and shares take in part of that weight.", "The d shell of Sc is wide enough to take in part of the neighbours' states, so its weight in the filled states and at the Fermi level can be too high."], "structure": {"cell": {"a": 5.643, "b": 11.116, "c": 4.049}, "sites": [["Sc", "4g", 0.1903, 0.1391, 0], ["Pd", "2b", 0, 0, 0.5], ["Pd", "4g", 0.1915, 0.3915, 0], ["Pd", "4h", 0.0636, 0.7482, 0.5], ["Ge", "2d", 0, 0.5, 0.5]], "relaxed_in": "r²SCAN", "starting_structure": "a calculated one from the Alexandria database"}, "values": {"filled_shells": {"Sc 3d": {"electrons_per_atom": 1.7, "centre_eV": -3.46, "lower_mark_eV": -5.5, "upper_mark_eV": -0.7}, "Pd 4d": {"electrons_per_atom": 9.3, "centre_eV": -3.8, "lower_mark_eV": -5.3, "upper_mark_eV": -2.2}, "Ge 4s": {"electrons_per_atom": 1.5, "centre_eV": -9.36, "lower_mark_eV": -10.6, "upper_mark_eV": -2.2}, "Ge 4p": {"electrons_per_atom": 3.0, "centre_eV": -4.09, "lower_mark_eV": -6.2, "upper_mark_eV": -0.8}}, "states_at_the_fermi_level_per_eV_per_atom": 0.58, "mean_states_per_eV_per_atom_in_ranges_from_the_fermi_level": {"−1.5 to 0 eV": 0.26, "−0.3 to 0 eV": 0.57, "0 to 0.3 eV": 0.54, "0 to 1.5 eV": 0.85}, "shares_at_the_fermi_level_percent": {"Pd 4d": 31, "Sc 3d": 24, "Ge 4p": 12, "Ge 4s": 3, "the rest": 30}, "states_at_the_fermi_level_per_eV_per_atom_of_its_element": {"Sc 3d": 0.56, "Pd 4d": 0.29, "Ge 4s": 0.12, "Ge 4p": 0.54}}, "ground_state": {"method": "r²SCAN", "program": "our DFT code", "energy_above_hull_meV_per_atom": 57, "magnetic_order": "none"}, "notes_on_the_results": {"notes": ["Within 1.5 eV of the Fermi level the density of states, per eV and atom and averaged over about 0.1 eV, is highest (1.45) at +1.35 eV. Within 1.5 eV of the Fermi level it is lowest (0.100) at −0.90 eV."]}, "run_times": {"this_property": ["Our DFT code, r²SCAN single point with density of states (16 atoms, 252 k-points, 1,152-point k-mesh for the density of states): 1.7 min on 16 vCPUs (Intel Xeon)."]}}